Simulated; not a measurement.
{"series": "dissociative adsorption, as the face changes (reaction: H₂(g) → H* + H*; crystal: GaAs; cover of the other sites: none)", "what_changes": "the face", "about": "These values are gathered from the members' own records, and the series may have further members that aren't given here. A pair of members is compared in the methods that have both. The methods disagree on it if two put it in opposite orders, each by more than any stated margin, and it's otherwise too close to tell if one is within that margin. Signs are counted likewise. A percentage is null where the mean size is within the margin. Agreement between methods doesn't show that they're right.", "quantities": [{"quantity": "the barrier from the lowest earlier minimum on the surface to the saddle, in eV", "methods_and_checks": ["Plane-wave PAW DFT on slabs in the DFT code, with no zero-point terms. A learned potential proposed the structures, r²SCAN+rVV10 converged them, and any other method is a single point on those. This sort of step missed our check against measurements. Against 3 measured activation energies of hydrides' and HCl's sticking on Si(001) and Ge(001), with zero-point terms added and the lowest of our mechanisms for each, r²SCAN+rVV10 was off by 0.33 eV on average (98% of their mean size), and too low in each. On the same structures the error was 0.26 eV (77%) in HSE06-D3(BJ), 0.21 eV (62%) in rev-vdW-DF2, 0.19 eV (57%) in RPBE. An apparent activation energy of sticking is only a rough measure of the saddle's energy from the gas. RPBE has no dispersion term, so can put a state that dispersion binds, as it does a large adsorbed molecule, far too high. The methods' agreement is therefore also counted without it."], "members": [{"member": "(001)-c(4×4)β, at the two atoms of one dimer (bare As and bare As)", "note": "Its own record lists a doubt. ", "r²SCAN+rVV10": 2.12, "HSE06-D3(BJ)": 2.18, "rev-vdW-DF2": 2.09, "RPBE": 2.22}, {"member": "(001)-β2(2×4), at the two atoms of one dimer (bare As and bare As)", "note": "Its own record lists a doubt. ", "r²SCAN+rVV10": 2.59, "HSE06-D3(BJ)": 2.66, "rev-vdW-DF2": 2.44, "RPBE": 2.46, "ωB97M-V": 3.08}, {"member": "(111)B-2×2, at two atoms of one trimer (bare As and bare As)", "r²SCAN+rVV10": 2.09, "HSE06-D3(BJ)": 2.12, "rev-vdW-DF2": 1.93, "RPBE": 2.08}], "agreement": {"margin": 0.03, "all methods but RPBE": {"on_each_member's_sign": {"agree": 3, "disagree": 0}, "on_each_pair's_order": {"agree": 2, "disagree": 0, "too_close_to_tell": 1}}, "all methods": {"on_each_member's_sign": {"agree": 3, "disagree": 0}, "on_each_pair's_order": {"agree": 2, "disagree": 0, "too_close_to_tell": 1}}, "HSE06-D3(BJ) against r²SCAN+rVV10": {"on_each_member's_sign": {"agree": 3, "disagree": 0}, "on_each_pair's_order": {"agree": 2, "disagree": 0, "too_close_to_tell": 1}, "mean_difference": 0.0533, "mean_absolute_difference_as_percent_of_the_mean_size": 2.4, "mean_absolute_difference_in_changes_between_members_as_percent_of_their_mean_size": 8.0}, "rev-vdW-DF2 against r²SCAN+rVV10": {"on_each_member's_sign": {"agree": 3, "disagree": 0}, "on_each_pair's_order": {"agree": 2, "disagree": 0, "too_close_to_tell": 1}, "mean_difference": -0.113, "mean_absolute_difference_as_percent_of_the_mean_size": 5.0, "mean_absolute_difference_in_changes_between_members_as_percent_of_their_mean_size": 26.0}, "RPBE against r²SCAN+rVV10": {"on_each_member's_sign": {"agree": 3, "disagree": 0}, "on_each_pair's_order": {"agree": 2, "disagree": 0, "too_close_to_tell": 1}, "mean_difference": -0.0133, "mean_absolute_difference_as_percent_of_the_mean_size": 3.5, "mean_absolute_difference_in_changes_between_members_as_percent_of_their_mean_size": 46.0}}}, {"quantity": "the largest rise on the whole way from the reactants to the products, any desorption included, in eV", "methods_and_checks": ["Plane-wave PAW DFT on slabs in the DFT code, with no zero-point terms. A learned potential proposed the structures, r²SCAN+rVV10 converged them, and any other method is a single point on those. This sort of step missed our check against measurements. Against 3 measured activation energies of hydrides' and HCl's sticking on Si(001) and Ge(001), with zero-point terms added and the lowest of our mechanisms for each, r²SCAN+rVV10 was off by 0.33 eV on average (98% of their mean size), and too low in each. On the same structures the error was 0.26 eV (77%) in HSE06-D3(BJ), 0.21 eV (62%) in rev-vdW-DF2, 0.19 eV (57%) in RPBE. An apparent activation energy of sticking is only a rough measure of the saddle's energy from the gas. RPBE has no dispersion term, so can put a state that dispersion binds, as it does a large adsorbed molecule, far too high. The methods' agreement is therefore also counted without it."], "members": [{"member": "(001)-c(4×4)β, at the two atoms of one dimer (bare As and bare As)", "note": "Its own record lists a doubt. ", "r²SCAN+rVV10": 2.12, "HSE06-D3(BJ)": 2.18, "rev-vdW-DF2": 2.09, "RPBE": 2.26}, {"member": "(001)-β2(2×4), at the two atoms of one dimer (bare As and bare As)", "note": "Its own record lists a doubt. ", "r²SCAN+rVV10": 2.59, "HSE06-D3(BJ)": 2.66, "rev-vdW-DF2": 2.44, "RPBE": 2.51, "ωB97M-V": 3.08}, {"member": "(111)B-2×2, at two atoms of one trimer (bare As and bare As)", "r²SCAN+rVV10": 2.09, "HSE06-D3(BJ)": 2.12, "rev-vdW-DF2": 1.93, "RPBE": 2.08}], "agreement": {"margin": 0.03, "all methods but RPBE": {"on_each_member's_sign": {"agree": 3, "disagree": 0}, "on_each_pair's_order": {"agree": 2, "disagree": 0, "too_close_to_tell": 1}}, "all methods": {"on_each_member's_sign": {"agree": 3, "disagree": 0}, "on_each_pair's_order": {"agree": 2, "disagree": 0, "too_close_to_tell": 1}}, "HSE06-D3(BJ) against r²SCAN+rVV10": {"on_each_member's_sign": {"agree": 3, "disagree": 0}, "on_each_pair's_order": {"agree": 2, "disagree": 0, "too_close_to_tell": 1}, "mean_difference": 0.0533, "mean_absolute_difference_as_percent_of_the_mean_size": 2.4, "mean_absolute_difference_in_changes_between_members_as_percent_of_their_mean_size": 8.0}, "rev-vdW-DF2 against r²SCAN+rVV10": {"on_each_member's_sign": {"agree": 3, "disagree": 0}, "on_each_pair's_order": {"agree": 2, "disagree": 0, "too_close_to_tell": 1}, "mean_difference": -0.113, "mean_absolute_difference_as_percent_of_the_mean_size": 5.0, "mean_absolute_difference_in_changes_between_members_as_percent_of_their_mean_size": 26.0}, "RPBE against r²SCAN+rVV10": {"on_each_member's_sign": {"agree": 3, "disagree": 0}, "on_each_pair's_order": {"agree": 2, "disagree": 0, "too_close_to_tell": 1}, "mean_difference": 0.0167, "mean_absolute_difference_as_percent_of_the_mean_size": 3.4, "mean_absolute_difference_in_changes_between_members_as_percent_of_their_mean_size": 44.0}}}, {"quantity": "the saddle's energy from the gas, in eV", "methods_and_checks": ["Plane-wave PAW DFT on slabs in the DFT code, with no zero-point terms. A learned potential proposed the structures, r²SCAN+rVV10 converged them, and any other method is a single point on those. This sort of step missed our check against measurements. Against 3 measured activation energies of hydrides' and HCl's sticking on Si(001) and Ge(001), with zero-point terms added and the lowest of our mechanisms for each, r²SCAN+rVV10 was off by 0.33 eV on average (98% of their mean size), and too low in each. On the same structures the error was 0.26 eV (77%) in HSE06-D3(BJ), 0.21 eV (62%) in rev-vdW-DF2, 0.19 eV (57%) in RPBE. An apparent activation energy of sticking is only a rough measure of the saddle's energy from the gas. RPBE has no dispersion term, so can put a state that dispersion binds, as it does a large adsorbed molecule, far too high. The methods' agreement is therefore also counted without it."], "members": [{"member": "(001)-c(4×4)β, at the two atoms of one dimer (bare As and bare As)", "note": "Its own record lists a doubt. ", "r²SCAN+rVV10": 2.09, "HSE06-D3(BJ)": 2.12, "rev-vdW-DF2": 2.06, "RPBE": 2.26}, {"member": "(001)-β2(2×4), at the two atoms of one dimer (bare As and bare As)", "note": "Its own record lists a doubt. ", "r²SCAN+rVV10": 2.5, "HSE06-D3(BJ)": 2.54, "rev-vdW-DF2": 2.38, "RPBE": 2.51, "ωB97M-V": 2.97}, {"member": "(111)B-2×2, at two atoms of one trimer (bare As and bare As)", "r²SCAN+rVV10": 2.05, "HSE06-D3(BJ)": 2.04, "rev-vdW-DF2": 1.87, "RPBE": 2.08}], "agreement": {"margin": 0.03, "all methods but RPBE": {"on_each_member's_sign": {"agree": 3, "disagree": 0}, "on_each_pair's_order": {"agree": 3, "disagree": 0}}, "all methods": {"on_each_member's_sign": {"agree": 3, "disagree": 0}, "on_each_pair's_order": {"agree": 3, "disagree": 0}}, "HSE06-D3(BJ) against r²SCAN+rVV10": {"on_each_member's_sign": {"agree": 3, "disagree": 0}, "on_each_pair's_order": {"agree": 3, "disagree": 0}, "mean_difference": 0.02, "mean_absolute_difference_as_percent_of_the_mean_size": 1.2, "mean_absolute_difference_in_changes_between_members_as_percent_of_their_mean_size": 11.1}, "rev-vdW-DF2 against r²SCAN+rVV10": {"on_each_member's_sign": {"agree": 3, "disagree": 0}, "on_each_pair's_order": {"agree": 3, "disagree": 0}, "mean_difference": -0.11, "mean_absolute_difference_as_percent_of_the_mean_size": 5.0, "mean_absolute_difference_in_changes_between_members_as_percent_of_their_mean_size": 33.3}, "RPBE against r²SCAN+rVV10": {"on_each_member's_sign": {"agree": 3, "disagree": 0}, "on_each_pair's_order": {"agree": 3, "disagree": 0}, "mean_difference": 0.07, "mean_absolute_difference_as_percent_of_the_mean_size": 3.2, "mean_absolute_difference_in_changes_between_members_as_percent_of_their_mean_size": 35.6}}}, {"quantity": "the adsorption energy, in eV", "methods_and_checks": ["Plane-wave PAW DFT on slabs in the DFT code, with no zero-point terms. A learned potential proposed the structures, r²SCAN+rVV10 converged them, and any other method is a single point on those. This sort of step missed our check against measurements. Against 3 measured activation energies of hydrides' and HCl's sticking on Si(001) and Ge(001), with zero-point terms added and the lowest of our mechanisms for each, r²SCAN+rVV10 was off by 0.33 eV on average (98% of their mean size), and too low in each. On the same structures the error was 0.26 eV (77%) in HSE06-D3(BJ), 0.21 eV (62%) in rev-vdW-DF2, 0.19 eV (57%) in RPBE. An apparent activation energy of sticking is only a rough measure of the saddle's energy from the gas. RPBE has no dispersion term, so can put a state that dispersion binds, as it does a large adsorbed molecule, far too high. The methods' agreement is therefore also counted without it."], "members": [{"member": "(001)-c(4×4)β, at the two atoms of one dimer (bare As and bare As)", "note": "Its own record lists a doubt. ", "r²SCAN+rVV10": -0.03, "HSE06-D3(BJ)": -0.06, "rev-vdW-DF2": -0.03, "RPBE": 0.03}, {"member": "(001)-β2(2×4), at the two atoms of one dimer (bare As and bare As)", "note": "Its own record lists a doubt. ", "r²SCAN+rVV10": -0.08, "HSE06-D3(BJ)": -0.12, "rev-vdW-DF2": -0.06, "RPBE": 0.06, "ωB97M-V": -0.12}, {"member": "(111)B-2×2, at two atoms of one trimer (bare As and bare As)", "r²SCAN+rVV10": -0.05, "HSE06-D3(BJ)": -0.08, "rev-vdW-DF2": -0.06, "RPBE": 0.0}], "agreement": {"margin": 0.03, "all methods but RPBE": {"on_each_member's_sign": {"agree": 2, "disagree": 0, "too_close_to_tell": 1}, "on_each_pair's_order": {"agree": 0, "disagree": 0, "too_close_to_tell": 3}}, "all methods": {"on_each_member's_sign": {"agree": 0, "disagree": 1, "too_close_to_tell": 2}, "on_each_pair's_order": {"agree": 0, "disagree": 1, "too_close_to_tell": 2}}, "HSE06-D3(BJ) against r²SCAN+rVV10": {"on_each_member's_sign": {"agree": 2, "disagree": 0, "too_close_to_tell": 1}, "on_each_pair's_order": {"agree": 1, "disagree": 0, "too_close_to_tell": 2}, "mean_difference": -0.0333, "mean_absolute_difference_as_percent_of_the_mean_size": 62.5, "mean_absolute_difference_in_changes_between_members_as_percent_of_their_mean_size": 20.0}, "rev-vdW-DF2 against r²SCAN+rVV10": {"on_each_member's_sign": {"agree": 2, "disagree": 0, "too_close_to_tell": 1}, "on_each_pair's_order": {"agree": 0, "disagree": 0, "too_close_to_tell": 3}, "mean_difference": 0.00333, "mean_absolute_difference_as_percent_of_the_mean_size": 18.8, "mean_absolute_difference_in_changes_between_members_as_percent_of_their_mean_size": 60.0}, "RPBE against r²SCAN+rVV10": {"on_each_member's_sign": {"agree": 0, "disagree": 1, "too_close_to_tell": 2}, "on_each_pair's_order": {"agree": 0, "disagree": 0, "too_close_to_tell": 3}, "mean_difference": 0.0833, "mean_absolute_difference_as_percent_of_the_mean_size": 156.2, "mean_absolute_difference_in_changes_between_members_as_percent_of_their_mean_size": 180.0}}}, {"quantity": "the reaction energy, in eV", "methods_and_checks": ["Plane-wave PAW DFT on slabs in the DFT code, with no zero-point terms. A learned potential proposed the structures, r²SCAN+rVV10 converged them, and any other method is a single point on those. This sort of step missed our check against measurements. Against 3 measured activation energies of hydrides' and HCl's sticking on Si(001) and Ge(001), with zero-point terms added and the lowest of our mechanisms for each, r²SCAN+rVV10 was off by 0.33 eV on average (98% of their mean size), and too low in each. On the same structures the error was 0.26 eV (77%) in HSE06-D3(BJ), 0.21 eV (62%) in rev-vdW-DF2, 0.19 eV (57%) in RPBE. An apparent activation energy of sticking is only a rough measure of the saddle's energy from the gas. RPBE has no dispersion term, so can put a state that dispersion binds, as it does a large adsorbed molecule, far too high. The methods' agreement is therefore also counted without it."], "members": [{"member": "(001)-c(4×4)β, at the two atoms of one dimer (bare As and bare As)", "note": "Its own record lists a doubt. ", "r²SCAN+rVV10": -0.09, "HSE06-D3(BJ)": -0.16, "rev-vdW-DF2": 0.09, "RPBE": 0.25}, {"member": "(001)-β2(2×4), at the two atoms of one dimer (bare As and bare As)", "note": "Its own record lists a doubt. ", "r²SCAN+rVV10": -0.22, "HSE06-D3(BJ)": -0.29, "rev-vdW-DF2": -0.05, "RPBE": 0.12, "ωB97M-V": -0.42}, {"member": "(111)B-2×2, at two atoms of one trimer (bare As and bare As)", "r²SCAN+rVV10": 0.17, "HSE06-D3(BJ)": 0.08, "rev-vdW-DF2": 0.27, "RPBE": 0.46}], "agreement": {"margin": 0.03, "all methods but RPBE": {"on_each_member's_sign": {"agree": 2, "disagree": 1}, "on_each_pair's_order": {"agree": 3, "disagree": 0}}, "all methods": {"on_each_member's_sign": {"agree": 1, "disagree": 2}, "on_each_pair's_order": {"agree": 3, "disagree": 0}}, "HSE06-D3(BJ) against r²SCAN+rVV10": {"on_each_member's_sign": {"agree": 3, "disagree": 0}, "on_each_pair's_order": {"agree": 3, "disagree": 0}, "mean_difference": -0.0767, "mean_absolute_difference_as_percent_of_the_mean_size": 47.9, "mean_absolute_difference_in_changes_between_members_as_percent_of_their_mean_size": 5.1}, "rev-vdW-DF2 against r²SCAN+rVV10": {"on_each_member's_sign": {"agree": 2, "disagree": 1}, "on_each_pair's_order": {"agree": 3, "disagree": 0}, "mean_difference": 0.15, "mean_absolute_difference_as_percent_of_the_mean_size": 93.8, "mean_absolute_difference_in_changes_between_members_as_percent_of_their_mean_size": 20.5}, "RPBE against r²SCAN+rVV10": {"on_each_member's_sign": {"agree": 1, "disagree": 2}, "on_each_pair's_order": {"agree": 3, "disagree": 0}, "mean_difference": 0.323, "mean_absolute_difference_as_percent_of_the_mean_size": 202.1, "mean_absolute_difference_in_changes_between_members_as_percent_of_their_mean_size": 12.8}}}]}